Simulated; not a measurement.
{"formula": "IrCuZn2", "space_group": "P4/mmm", "property": "surface energy and work function", "of": {"face": "(1 0 0)", "terminations": ["IrZn, with CuZn at 1.91 Å beneath it as cut", "CuZn, with IrZn at 1.91 Å beneath it as cut"]}, "method": {"name": "r²SCAN on a slab", "program": "dft", "known_error": "In our r²SCAN tests, work functions were 0.2 eV too low on average and up to 0.7 (37 faces of 16 crystals), and five elements' mean surface energies within 21% of measurement; compounds' are untested."}, "notes": ["The surface stress is rough: in our test on one face of a metal, it went from 0.8 to 1.9 N/m with the mesh and the thickness.", "The cut breaks 14.7 Cu–Zn (2.61 Å), 14.7 Ir–Cu (2.70 Å), 14.7 Ir–Zn (2.61 Å) and 14.7 Zn–Zn (2.70 Å) bonds per nm², for the two new faces together.", "The slab's two sides differ, so its energy and stress are their means, and any pair of numbers is in the order of the terminations.", "The slab is bare and stoichiometric. A learned potential (PET-OMat) chose its cut and starting positions, from which r²SCAN relaxed it, with its middle held. A reconstruction may have been missed, and no other thickness was tried.", "The values leave out spin–orbit coupling."], "structure": {"cell": {"a": 3.824, "c": 3.563}, "sites": [["Ir", "1a", 0, 0, 0], ["Cu", "1c", 0.5, 0.5, 0], ["Zn", "2e", 0, 0.5, 0.5]], "relaxed_in": "r²SCAN", "starting_structure": "a calculated one from the Alexandria database", "slab": {"atoms": 16, "thickness_A": 15.3, "surface_cell": {"a": 3.56, "b": 3.82, "gamma": 90.0}}}, "values": {"mean_surface_energy_J_per_m2": 1.89, "work_function_eV": [4.96, 4.29], "mean_tensile_surface_stress_averaged_over_directions_N_per_m": 2.4, "outer_atoms_move_out_from_slab_middle_A": [{"Ir": -0.14, "Zn": 0.21}, {"Cu": -0.1, "Zn": -0.01}]}, "ground_state": {"method": "r²SCAN", "program": "dft", "energy_above_hull_meV_per_atom": 0, "magnetic_order": "none"}, "notes_on_the_results": {"notes": ["Another cut of this face gives 1.87 J/m²."]}, "run_times": {"this_property": ["The learned potential PET-OMat, first guess at the structure, which DFT may not use (4 atoms): 10 s on 4 vCPUs (AMD EPYC).", "The learned potential PET-OMat, screening and relaxations of candidate slabs, 3 runs (at most 112 atoms): from 21 s (1 face) to 1.9 min (13 faces) on 16 vCPUs, summing to 2.6 min.", "r²SCAN relaxation in a fixed cell, 4 runs (cell with vacuum, 4 steps): from 20 s to 33 s (both of those: 32 atoms, 49 k-points) on 16 vCPUs (AMD EPYC), summing to 95 s.", "r²SCAN single point, 5 runs: from 11 s (8 atoms, 2,057 k-points) to 61 s (32 atoms, 121 k-points, cell with vacuum) on 16 vCPUs (AMD EPYC), summing to 2.7 min.", "r²SCAN single point, 3 runs: from 16 s (8 atoms, 1,900 k-points) to 25 s (4 atoms, 3,751 k-points) on 4 vCPUs (AMD EPYC), summing to 59 s.", "Together these used 1.9 vCPU-hours.", "These runs were for 4 cuts of its faces together."]}}